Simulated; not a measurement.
{"formula": "NiPtCu2", "space_group": "C2/m", "property": "relaxed structure and formation energy", "method": {"name": "r²SCAN", "program": "dft", "known_error": "On magnetic metals in our tests, it missed measured formation enthalpies by 0.08 eV per atom and volumes by 2% on average. Its competing phases and elements may have used any of our builds. Put on one zero, their energies agreed within 0.13 meV per atom in nine of ten, but about one magnetic run in fifty ended in another state."}, "notes": ["A learned potential took the relaxation's first steps, and DFT finished it. No distortion of lower symmetry was looked for, except any that an order of spins or orbitals brings, so the crystal may be unstable against one.", "The values with spin–orbit coupling rest on a further run, with no atom moved and the spins started along c. All the others leave it out.", "The hull is built from a list of measured and predicted phases of these elements, in the same method. Most of those were relaxed by a learned potential and then loosely by DFT, which in a few left the potential's cell as it was.", "In our tests the cohesive energies of 22 transition metals missed by 0.4 eV per atom on average, and a compound carries its elements' errors in proportion.", "The states at the Fermi level are averaged over about 0.1 eV.", "The formation energy is relative to ferromagnetic fcc Ni, fcc Pt and fcc Cu.", "Our list of phases has no other structure of this formula, so none was compared."], "caution": "Some of these results are doubtful; see the notes after them.", "structure": {"cell": {"a": 8.574, "b": 2.646, "c": 4.416, "beta": 101.49}, "sites": [["Ni", "2a", 0, 0, 0], ["Pt", "2d", 0, 0.5, 0.5], ["Cu", "4i", 0.2539, 0, 0.7611]], "relaxed_in": "r²SCAN", "before_relaxation": {"source": "a calculated one from the Alexandria database", "space_group": "C2/m", "cell": {"a": 8.67, "b": 2.679, "c": 4.462, "beta": 101.33}, "sites": [["Ni", "2a", 0, 0, 0], ["Pt", "2d", 0, 0.5, 0.5], ["Cu", "4i", 0.2535, 0, 0.7597]]}}, "values": {"formation_energy_eV_per_atom": -0.093, "energy_above_hull_meV_per_atom": 43, "cohesive_energy_eV_per_atom": 4.62, "band_gap_eV": 0.0, "states_at_fermi_level_per_eV_per_atom": 0.46, "unenhanced_sommerfeld_coefficient_mJ_per_K2_per_mol_of_atoms": 1.09, "density_g_per_cm3": 12.88, "volume_Å3_per_atom": 12.27, "magnetic_order": "antiferromagnetic", "kind_of_order_is_decided_in_this_method": false, "net_moment_μB_per_formula_unit": 0.0, "formation_energy_with_spin_orbit_eV_per_atom": -0.092, "band_gap_with_spin_orbit_eV": 0.0, "states_at_fermi_level_with_spin_orbit_per_eV_per_atom": 0.47, "dimensions_of_bonding": 3, "is_polar": false, "nearest_neighbours_Å": {"Cu–Cu": 2.5, "Ni–Cu": 2.54, "Ni–Pt": 2.57}, "neighbours": {"Ni": "6 Cu (4 at 2.54 and 2 at 2.60 Å), 4 Pt at 2.57 Å and 2 Ni at 2.65 Å [cuboctahedron]", "Pt": "4 Ni at 2.57 Å, 6 Cu (2 at 2.60 and 4 at 2.61 Å) and 2 Pt at 2.65 Å [cuboctahedron]", "Cu": "6 Cu (2 at 2.50 and 4 at 2.65 Å), 3 Ni (2 at 2.54 and 1 at 2.60 Å) and 3 Pt (1 at 2.60 and 2 at 2.61 Å) [cuboctahedron]"}, "lowest_mixture_of_other_formulas": [{"formula": "PtCu3", "space_group": "P4/mmm", "share_of_atoms": 0.667, "formation_energy_eV_per_atom": -0.16, "structure_is_by_analogy": true}, {"formula": "Ni3Pt", "space_group": "Pm-3m", "share_of_atoms": 0.333, "formation_energy_eV_per_atom": -0.09, "structure_is_from": "the Materials Project"}], "energy_above_that_mixture_meV_per_atom": 43}, "notes_on_the_results": {"notes": ["The magnetic order is undecided, since the lowest states are too close to rank with confidence. Only some starts reach its moments, and DFT often gives such a metal moments that the real one lacks, so this one's may not be real."]}, "run_times": {"relaxation_and_ground_state": ["The learned potential PET-OMat, first guess at the structure, which DFT may not use (4 atoms): 9 s on 4 vCPUs (AMD EPYC).", "r²SCAN single point, 8 runs: from 8 s (4 atoms, 640 k-points, light settings) to 45 s (8 atoms, 320 k-points, spin-polarised, light settings) on 4 vCPUs (AMD EPYC), summing to 2.7 min.", "r²SCAN single point, 3 runs (8 atoms, spin-polarised): from 12 s (320 k-points, light settings) to 94 s (2,250 k-points) on 16 vCPUs (AMD EPYC), summing to 2.0 min.", "r²SCAN relaxation (4 atoms, 784 k-points, 5 steps): 17 s on 4 vCPUs (AMD EPYC).", "r²SCAN relaxation, 3 runs: from 18 s (4 atoms, 4,320 k-points, 5 steps) to 2.4 min (8 atoms, 2,250 k-points, spin-polarised, 5 steps) on 16 vCPUs (AMD EPYC), summing to 3.1 min.", "r²SCAN single point with band energies, 3 runs (8 atoms, 2,250 k-points, spin-polarised): from 85 s to 1.7 min (both of those: bands at 391 k-points) on 16 vCPUs (AMD EPYC), summing to 4.7 min.", "r²SCAN single point with density of states, 2 runs (8 atoms, 240 k-points, 1,920-point k-mesh for the density of states, spin-polarised): 27 to 34 s each on 16 vCPUs (AMD EPYC).", "r²SCAN+SOC single point with density of states, 2 runs (8 atoms, 240 k-points, 1,920-point k-mesh for the density of states): 2.5 to 2.8 min each on 16 vCPUs (AMD EPYC).", "r²SCAN+SOC single point with density of states (8 atoms, 240 k-points, 1,920-point k-mesh for the density of states): 11 min on 32 vCPUs (AMD EPYC).", "Together these used 10 vCPU-hours."]}}